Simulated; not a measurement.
{"formula": "La3InC", "space_group": "Pm-3m", "property": "electric field gradients and quadrupole couplings", "method": {"name": "r²SCAN", "program": "dft", "known_error": "In our tests on 74 crystals, 83 quadrupole couplings of various elements lay typically 10% from the measured ones, and within 25% four times in five, though small ones can be far off."}, "notes": ["The gradients are for atoms at rest. Vzz is the tensor's principal value of largest size. A coupling is the size of eQVzz/h, for the isotope's tabulated quadrupole moment Q (Stone, IAEA, INDC(NDS)-0833, 2021).", "Spin–orbit coupling is left out, which can move the gradients at and beside In. In our tests it moved some heavy elements' by next to nothing, and Bi's in Bi₂Se₃ by over half."], "structure": {"cell": {"a": 5.252}, "sites": [["La", "3c", 0, 0.5, 0.5], ["In", "1a", 0, 0, 0], ["C", "1b", 0.5, 0.5, 0.5]], "relaxed_in": "r²SCAN", "starting_structure": "a calculated one from the Materials Project"}, "values": {"sites": {"La": {"Vzz_1e21_V_per_m2": -31.8, "asymmetry": 0.0, "Vzz_axis": "along ⟨100⟩ (towards a neighbouring C)", "isotope": "139La", "quadrupole_coupling_size_MHz": 158, "highest_NQR_line_MHz": 33.9}, "In": {"Vzz_1e21_V_per_m2": 0.0}, "C": {"Vzz_1e21_V_per_m2": 0.0}}}, "ground_state": {"method": "r²SCAN", "program": "dft", "energy_above_hull_meV_per_atom": 5, "magnetic_order": "none"}, "run_times": {"this_property": ["r²SCAN single point with electric field gradients, 2 runs (5 atoms): 5 s (1,372 k-points) and 8 s (2,916 k-points) on 4 vCPUs (AMD EPYC)."]}}